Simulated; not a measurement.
{"material": "amorphous SiO₂/largely crystalline HfO₂ with an oxide layer of Ra", "family": "dipole layers between amorphous silica and largely crystalline hafnia", "design": {"dopant": "Ra", "codopant": null, "share": 50}, "added_cations_1e14_per_cm2": {"Ra": 7.26}, "method": "Learned potentials made this structure. NEP89 quenched the two films, and PET-MAD relaxed them, and then, with every mass set to 25 u, melted the middle of the stack at 5000 K, held it at 3200 K for 4.5 ps, cooled it to 1400 K in 9 ps and then to 100 K, and relaxed it. r²SCAN at 500 eV (PAW, Γ point, dipole correction) then relaxed it for up to 12 steps, towards 0.12 eV/Å. Atoms tagged 0 stayed where the potentials put them, and those tagged 2 moved as one body. The undoped stacks' and crystalline oxides' values were calculated beforehand in the DFT code, with the same PAW files. A threshold shift is the vacuum step of a blank, which is the same stack with a layer of HfO₂, less this stack's.", "check_against_measurements": "This method missed its check: for six elements, differences between mean shifts were 0.32 V off, where 0.25 was allowed and predicting no change gives 0.44. That supports a large change's direction, and not its size. The other quantities are unchecked. No measured shift was compared for Ra.", "limits": "There is no silicon channel, gate metal or fixed charge, and the layer was put at the interface by hand. The potentials have no explicit long-range electrostatics. PET-MAD's energies favour large dipoles more than r²SCAN's do, so it probably exaggerates differences between layers. The slab's free faces can set its gap. The melt's height is fixed by an assumed volume for each oxide, which the added thickness mostly repeats.", "note": "This is one small glass. Its step scatters from glass to glass by 0.6 to 1.2 V, depending on the layer, so only the mean of many is a prediction. A state's shares are as the DFT code divides it among the atoms, and another division would give other shares.", "zero_of_the_shifts": "The blank only adds HfO₂ to HfO₂, which should shift nothing, yet its vacuum step lies 0.26 ± 0.05 V from that of the stack with no layer, for an unknown cause. So the zero of these shifts is unsure by about that much, and those from the blank were mostly more negative than the measured ones.", "threshold_shift_of_all_cells_V": {"mean": -1.057, "standard_error": 0.083, "cells": 127, "mean_from_the_stack_with_no_layer": -0.793}, "r2SCAN": {"vacuum_step_hafnia_less_silica_eV": -0.247, "slab_gap_eV": 3.671, "highest_filled_state_shares": {"Si": 0.0, "O": 0.94, "Hf": 0.03, "Ra": 0.03}, "lowest_empty_state_shares": {"Si": 0.05, "O": 0.59, "Hf": 0.04, "Ra": 0.31}, "threshold_shift_V": -1.685, "largest_force_left_eV_per_angstrom": 0.357, "dopants": {"Ra": {"effective_coordination_number": 5.29, "oxygen_bond_angstrom": 2.757, "share_of_its_oxygens_on_Si": 0.28, "share_of_its_oxygens_on_Hf": 0.79}}, "Si_O_Si_bridges": 45, "oxygens_on_one_Si": 6, "O_O_bonds": 0}, "structure_from_the_learned_potentials": {"cell_angstrom": [10.5, 10.5, 30.0], "elements": "Si O O O O Si Si O O O Si O Si O O Si Si O Si Si O O O O O O O Si O O Si O O O O O O O Si O Si Si O O Si O Si O O O O Si O O O O Si O O O Si O O Si O O Si O O Si Si Si O Hf Hf O O O O O O O O Hf O Hf O O O O O Hf O Hf O Hf O O O O O Hf Hf O O Hf Hf O O O O O Hf Hf O O O O Hf Hf O O O O Hf Hf O O O O Hf Hf O O Hf Hf O Hf Hf O O O Hf O O O Ra Ra Ra O Ra O O Ra O Ra O Ra Ra O", "tags": "0000010110110111001010101011001011000011011001010110110111100001101001002212221211111122212121211221211122121112221111221221121112222221122122111111111111111111", "positions_angstrom": [[2.89, 8.423, 5.769], [7.888, 6.806, 6.117], [8.286, 2.009, 7.096], [9.665, 8.575, 5.621], [4.387, 8.602, 5.194], [0.173, 10.24, 12.437], [6.776, 9.222, 8.65], [4.136, 3.53, 9.801], [4.715, 5.872, 14.925], [8.072, 8.752, 7.787], [9.597, 7.471, 11.92], [9.216, 7.322, 10.345], [1.938, 3.24, 6.836], [7.316, 0.011, 9.477], [0.776, 4.394, 13.076], [8.86, 5.774, 9.897], [1.843, 8.073, 8.31], [3.144, 2.26, 6.356], [7.01, 6.092, 12.127], [1.388, 6.0, 6.311], [5.898, 1.897, 10.532], [4.971, 0.527, 5.604], [0.553, 6.743, 12.106], [1.742, 9.541, 5.412], [9.94, 4.822, 10.7], [8.966, 5.626, 8.305], [7.414, 5.484, 10.658], [5.845, 4.778, 14.652], [0.643, 9.047, 7.769], [0.4, 2.81, 6.532], [0.838, 1.124, 9.89], [2.182, 4.626, 6.073], [1.692, 9.567, 12.217], [10.393, 0.542, 11.057], [7.006, 9.18, 5.359], [5.868, 2.868, 6.048], [1.496, 6.551, 7.842], [10.315, 5.756, 6.013], [2.445, 9.324, 10.788], [6.111, 8.199, 9.722], [8.16, 8.385, 6.192], [6.958, 0.699, 10.907], [7.959, 1.281, 11.945], [10.125, 0.452, 6.141], [8.85, 5.644, 6.682], [1.597, 2.416, 10.563], [0.329, 9.528, 6.231], [1.977, 8.05, 9.91], [4.987, 1.571, 8.108], [9.67, 8.955, 12.49], [3.954, 8.952, 11.241], [9.874, 1.693, 7.113], [2.125, 0.079, 9.79], [6.195, 9.938, 11.72], [2.157, 7.042, 5.334], [5.862, 7.258, 12.089], [5.524, 8.561, 11.178], [2.105, 4.932, 10.77], [8.417, 6.684, 12.752], [5.635, 9.435, 7.524], [4.702, 1.822, 6.515], [6.578, 3.609, 8.41], [3.113, 8.473, 7.386], [0.752, 5.126, 11.681], [0.042, 0.605, 13.749], [1.97, 3.516, 8.421], [2.514, 3.612, 9.911], [10.328, 1.296, 8.598], [8.047, 4.34, 6.218], [5.422, 2.697, 9.206], [7.188, 3.207, 6.94], [5.518, 9.542, 5.91], [3.558, 2.121, 22.979], [0.057, 0.651, 24.372], [1.884, 7.801, 18.31], [7.053, 2.121, 22.983], [5.303, 4.608, 24.748], [5.308, 7.05, 24.799], [3.316, 1.009, 18.816], [5.309, 9.858, 24.745], [9.001, 0.69, 20.822], [8.123, 5.903, 20.017], [8.733, 8.479, 21.113], [3.525, 9.91, 20.634], [8.588, 2.712, 17.553], [1.828, 2.324, 19.639], [0.054, 4.649, 22.791], [0.052, 7.372, 22.986], [0.063, 9.9, 22.787], [8.799, 3.53, 21.068], [1.81, 9.855, 24.743], [7.02, 7.671, 20.137], [3.555, 4.65, 22.793], [3.673, 4.938, 20.688], [0.056, 2.124, 22.985], [6.963, 4.354, 20.523], [2.682, 6.284, 19.568], [3.556, 7.37, 22.989], [8.804, 4.608, 24.747], [0.272, 3.515, 19.068], [7.06, 7.368, 22.98], [3.961, 10.226, 17.163], [6.988, 0.236, 20.906], [5.371, 9.436, 16.069], [1.81, 1.797, 24.795], [3.558, 0.651, 24.37], [6.807, 2.782, 16.586], [8.802, 7.053, 24.806], [7.121, 7.352, 18.126], [7.076, 2.069, 19.868], [3.148, 0.873, 15.804], [3.562, 9.895, 22.788], [7.056, 5.902, 24.376], [8.804, 3.238, 23.274], [5.176, 3.476, 21.116], [2.378, 8.919, 16.655], [5.404, 8.726, 21.154], [1.805, 8.661, 21.114], [7.055, 0.653, 24.374], [8.805, 8.488, 23.271], [0.217, 0.949, 18.978], [1.803, 4.605, 24.747], [8.81, 9.861, 24.739], [5.023, 0.831, 20.74], [9.18, 2.275, 19.463], [1.805, 8.486, 23.271], [7.036, 9.632, 19.332], [5.593, 1.387, 17.471], [1.197, 6.474, 17.009], [5.304, 1.802, 24.801], [5.305, 3.24, 23.274], [5.309, 8.486, 23.272], [1.8, 7.047, 24.801], [7.056, 9.898, 22.79], [0.051, 5.901, 24.377], [5.044, 2.254, 19.242], [1.991, 3.622, 21.172], [1.806, 3.239, 23.272], [3.553, 5.9, 24.379], [3.655, 8.879, 18.861], [8.804, 1.801, 24.801], [7.057, 4.646, 22.792], [0.146, 9.942, 20.571], [0.229, 8.676, 18.917], [7.129, 4.787, 15.736], [7.482, 1.471, 15.312], [0.133, 5.842, 20.642], [4.931, 6.221, 17.604], [0.762, 0.539, 16.215], [1.83, 0.697, 20.896], [5.096, 0.814, 14.01], [5.36, 3.264, 14.987], [6.51, 4.918, 13.127], [9.046, 2.885, 13.42], [3.478, 3.596, 19.111], [2.213, 6.705, 14.565], [6.201, 3.954, 18.499], [7.708, 9.698, 16.953], [9.176, 5.547, 17.37], [5.521, 5.977, 20.413]]}, "structure_after_r2SCAN": {"cell_angstrom": [10.5, 10.5, 30.0], "elements": "Si O O O O Si Si O O O Si O Si O O Si Si O Si Si O O O O O O O Si O O Si O O O O O O O Si O Si Si O O Si O Si O O O O Si O O O O Si O O O Si O O Si O O Si O O Si Si Si O Hf Hf O O O O O O O O Hf O Hf O O O O O Hf O Hf O Hf O O O O O Hf Hf O O Hf Hf O O O O O Hf Hf O O O O Hf Hf O O O O Hf Hf O O O O Hf Hf O O Hf Hf O Hf Hf O O O Hf O O O Ra Ra Ra O Ra O O Ra O Ra O Ra Ra O", "tags": "0000010110110111001010101011001011000011011001010110110111100001101001002212221211111122212121211221211122121112221111221221121112222221122122111111111111111111", "positions_angstrom": [[2.89, 8.423, 5.769], [7.888, 6.806, 6.117], [8.286, 2.009, 7.096], [9.665, 8.575, 5.621], [4.387, 8.602, 5.194], [0.222, 10.247, 12.437], [6.776, 9.222, 8.65], [4.148, 3.524, 9.782], [5.547, 6.543, 14.904], [8.072, 8.752, 7.787], [9.715, 7.462, 11.945], [9.35, 7.346, 10.351], [1.938, 3.24, 6.836], [7.277, 0.035, 9.436], [0.832, 4.182, 12.971], [8.95, 5.816, 9.901], [1.843, 8.073, 8.31], [3.144, 2.26, 6.356], [7.084, 6.14, 12.086], [1.388, 6.0, 6.311], [5.91, 1.914, 10.545], [4.971, 0.527, 5.604], [0.63, 6.694, 12.176], [1.742, 9.541, 5.412], [10.012, 4.84, 10.677], [8.966, 5.626, 8.305], [7.476, 5.562, 10.606], [6.33, 5.174, 14.706], [0.643, 9.047, 7.769], [0.4, 2.81, 6.532], [0.872, 1.087, 9.869], [2.182, 4.626, 6.073], [1.746, 9.559, 12.197], [10.442, 0.455, 11.005], [7.006, 9.18, 5.359], [5.868, 2.868, 6.048], [1.496, 6.551, 7.842], [10.315, 5.756, 6.013], [2.485, 9.314, 10.769], [6.126, 8.211, 9.719], [8.16, 8.385, 6.192], [6.972, 0.695, 10.895], [8.068, 1.258, 11.821], [10.125, 0.452, 6.141], [8.85, 5.644, 6.682], [1.642, 2.372, 10.532], [0.329, 9.528, 6.231], [2.0, 8.039, 9.899], [4.987, 1.571, 8.108], [9.748, 8.942, 12.536], [3.978, 8.912, 11.229], [9.874, 1.693, 7.113], [2.179, 0.054, 9.742], [6.181, 9.986, 11.728], [2.157, 7.042, 5.334], [5.931, 7.295, 12.068], [5.563, 8.595, 11.185], [2.153, 4.93, 10.747], [8.477, 6.723, 12.729], [5.635, 9.435, 7.524], [4.702, 1.822, 6.515], [6.578, 3.609, 8.41], [3.113, 8.473, 7.386], [0.825, 5.101, 11.712], [0.163, 0.643, 13.715], [1.97, 3.516, 8.421], [2.526, 3.602, 9.911], [10.328, 1.296, 8.598], [8.047, 4.34, 6.218], [5.433, 2.694, 9.215], [7.188, 3.207, 6.94], [5.518, 9.542, 5.91], [3.9, 2.461, 22.852], [0.399, 0.991, 24.245], [2.218, 8.271, 18.272], [7.395, 2.461, 22.856], [5.644, 4.948, 24.622], [5.65, 7.39, 24.673], [3.646, 1.364, 18.845], [5.651, 10.198, 24.618], [9.352, 1.036, 20.766], [8.431, 6.273, 19.767], [8.994, 8.93, 20.993], [3.845, 10.288, 20.502], [8.969, 2.913, 17.388], [2.14, 2.65, 19.571], [0.396, 4.989, 22.665], [0.394, 7.712, 22.86], [0.405, 10.24, 22.661], [9.104, 3.877, 20.897], [2.152, 10.195, 24.616], [7.216, 7.938, 19.78], [3.897, 4.99, 22.666], [3.983, 5.269, 20.591], [0.397, 2.464, 22.859], [7.297, 4.728, 20.377], [2.979, 6.629, 19.554], [3.898, 7.71, 22.862], [9.145, 4.948, 24.62], [0.597, 3.796, 18.89], [7.402, 7.708, 22.853], [3.948, 10.839, 17.0], [7.404, 0.361, 20.676], [4.943, 9.896, 15.548], [2.152, 2.137, 24.668], [3.9, 0.991, 24.243], [7.141, 3.025, 16.548], [9.144, 7.393, 24.68], [7.103, 7.514, 17.838], [7.436, 2.235, 19.686], [3.215, 1.693, 15.839], [3.904, 10.235, 22.661], [7.398, 6.242, 24.249], [9.146, 3.578, 23.147], [5.548, 3.793, 21.001], [2.26, 9.734, 16.748], [5.79, 9.049, 20.986], [2.161, 9.015, 20.971], [7.397, 0.993, 24.247], [9.147, 8.828, 23.144], [0.542, 1.206, 18.904], [2.145, 4.945, 24.621], [9.152, 10.201, 24.612], [5.433, 1.088, 20.66], [9.495, 2.544, 19.354], [2.147, 8.826, 23.144], [7.451, 9.869, 19.0], [5.83, 1.646, 17.36], [2.016, 6.975, 16.823], [5.645, 2.142, 24.675], [5.647, 3.58, 23.147], [5.651, 8.826, 23.146], [2.141, 7.387, 24.674], [7.398, 10.238, 22.664], [0.393, 6.241, 24.25], [5.414, 2.512, 19.199], [2.309, 3.977, 21.062], [2.148, 3.579, 23.145], [3.895, 6.24, 24.252], [3.975, 9.293, 18.685], [9.146, 2.141, 24.674], [7.399, 4.986, 22.665], [0.402, 10.209, 20.455], [0.434, 8.779, 18.928], [7.769, 4.914, 15.484], [7.526, 1.762, 15.129], [0.429, 6.202, 20.513], [4.874, 6.069, 17.464], [0.695, 1.443, 16.145], [2.139, 1.048, 20.832], [4.999, 1.689, 13.913], [5.535, 3.89, 15.318], [6.618, 4.929, 13.056], [9.039, 3.002, 13.243], [3.842, 3.912, 19.028], [3.177, 7.998, 14.63], [6.598, 4.194, 18.408], [7.399, 9.715, 16.397], [9.5, 5.932, 17.214], [5.821, 6.283, 20.256]]}, "run_times": ["melt and quench of 2 cells with the learned potential PET-MAD, 64 runs (160 atoms): 1,939 to 7,159 s each on 4 vCPUs (AMD EPYC, Intel Xeon).", "r²SCAN relaxation, 127 runs (160 atoms): 325 to 2,593 s each on 16 vCPUs (AMD EPYC, Intel Xeon).", "HSE06 single point, 4 runs (160 atoms): 514 to 801 s each on 16 vCPUs (AMD EPYC, Intel Xeon)."]}